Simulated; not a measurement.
{"formula": "FrRb5F6", "space_group": "C2/m", "property": "electric field gradients and quadrupole couplings", "method": {"name": "r²SCAN", "program": "dft", "known_error": "In our tests on 74 crystals, 83 quadrupole couplings of various elements lay typically 10% from the measured ones, and within 25% four times in five, though small ones can be far off."}, "notes": ["The gradients are for atoms at rest. Vzz is the tensor's principal value of largest size. A coupling is the size of eQVzz/h, for the isotope's tabulated quadrupole moment Q (Stone, IAEA, INDC(NDS)-0833, 2021). A site's number counts its element's sites in the structure's order.", "We haven't compared a gradient at Fr with measurement, so the known error doesn't cover it.", "The values leave out spin–orbit coupling.", "The remaining notes are on the crystal's structure and ground state.", "Nearly all the compounds of Fr from which the hull is built are copies of like elements' compounds, so a missing competing phase is likelier than usual.", "The gap of a halide in r²SCAN is typically 25 to 35% too narrow, by our tests.", "With spin–orbit coupling a gap in r²SCAN is usually too narrow, so it needn't be nearer the real one than the gap without."], "caution": "Some of these results are doubtful; see the notes after them.", "values": {"sites": {"Fr": {"Vzz_1e21_V_per_m2": 2.17, "asymmetry": 0.05}, "Rb1": {"Vzz_1e21_V_per_m2": 3.42, "asymmetry": 0.86, "Vzz_axis": "at 88° to its shortest bond (to F)", "isotope": "87Rb", "quadrupole_coupling_size_MHz": 11.0, "highest_NQR_line_MHz": 6.17}, "Rb2": {"Vzz_1e21_V_per_m2": -1.64, "asymmetry": 0.06, "Vzz_axis": "at 53° to its shortest bond (to F)", "isotope": "87Rb", "quadrupole_coupling_size_MHz": 5.29, "highest_NQR_line_MHz": 2.65}, "Rb3": {"Vzz_1e21_V_per_m2": 2.08, "asymmetry": 0.43, "Vzz_axis": "at 76° to its shortest bond (to F)", "isotope": "87Rb", "quadrupole_coupling_size_MHz": 6.72, "highest_NQR_line_MHz": 3.46}, "F1": {"Vzz_1e21_V_per_m2": -0.67, "asymmetry": 0.41}, "F2": {"Vzz_1e21_V_per_m2": -0.66, "asymmetry": 0.23}}}, "structure": {"cell": {"a": 7.024, "b": 12.157, "c": 7.016, "beta": 109.51}, "sites": [["Fr", "2a", 0, 0, 0], ["Rb", "2d", 0, 0.5, 0.5], ["Rb", "4g", 0, 0.3331, 0], ["Rb", "4h", 0, 0.1653, 0.5], ["F", "4i", 0.2633, 0, 0.7422], ["F", "8j", 0.2392, 0.3252, 0.7426]], "relaxed_in": "r²SCAN", "starting_structure": "a guess, made by putting other elements into another crystal's structure, with its cell estimated from like compounds, by learned potentials and a fit to DFT's volumes"}, "ground_state": {"method": "r²SCAN", "program": "dft", "energy_above_hull_meV_per_atom": 9, "magnetic_order": "none"}, "notes_on_the_results": {"notes": ["Where the asymmetry is near 1, Vzz's sign and axis say little."]}, "run_times": {"this_property": ["r²SCAN single point with electric field gradients (12 atoms, 135 k-points): 29 s on 4 vCPUs (Intel Xeon)."]}}